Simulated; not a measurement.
{"formula": "CaAgCu2F8", "space_group": "I-4", "property": "phonon spectrum", "method": {"name": "harmonic phonons by finite displacements in r²SCAN", "program": "Our DFT code for the forces and phonopy 4.13 for the interpolation, with our own scripts for the force constants and sums", "known_error": "In our tests of r²SCAN, 11 of 136 crystals with a measured structure had an imaginary mode, and in 7 crystals whose lowest mode was at 20i to 73i cm⁻¹, VASP's lay within 9 cm⁻¹ of it."}, "notes": ["The force constants are from frozen waves at 4 distinct wavevectors, on a superlattice that is at least 10 Å across.", "The zone's boundary is listed only where a wave doubles the cell.", "The forces are those of its calculated ferrimagnetic order at 0 K.", "A negative frequency is an imaginary one.", "Wavevectors q are in the reciprocal axes of the conventional cell.", "The remaining notes are on the crystal's structure and ground state.", "r²SCAN can choose the wrong magnetic order, or give one to a crystal that really has none."], "caution": "Some of these results are doubtful; see the notes after them.", "structure": {"cell": {"a": 5.407, "c": 10.424}, "sites": [["Ag", "2a", 0, 0, 0], ["Ca", "2c", 0, 0.5, 0.25], ["Cu", "2b", 0, 0, 0.5], ["Cu", "2d", 0, 0.5, 0.75], ["F", "8g", 0.1559, 0.2993, 0.4567], ["F", "8g", 0.1561, 0.7957, 0.7958]], "relaxed_in": "r²SCAN", "starting_structure": "a calculated one from the Alexandria database"}, "values": {"has_imaginary_modes": true, "most_imaginary_frequency_cm-1": -73, "most_imaginary_at": "Γ", "highest_frequency_cm-1": 537, "optical_frequencies_at_gamma_cm-1": [-73, 64, 64, 86, 91, 109, 143, 143, 155, 168, 168, 189, 189, 190, 199, 220, 220, 254, 267, 267, 277, 293, 309, 325, 325, 355, 427, 438, 457, 457, 500, 500, 514], "frequencies_at_zone_boundary_cm-1": {"q = (1/2, 0, 1/2)": [-55, 51, 62, 75, 81, 92, 102, 109, 112, 130, 138, 146, 155, 159, 164, 189, 202, 221, 228, 233, 246, 256, 269, 277, 286, 290, 306, 316, 380, 435, 447, 457, 461, 497, 501, 537], "q = (0, 0, 1)": [-48, -48, 21, 49, 49, 70, 70, 86, 89, 128, 154, 165, 165, 181, 189, 189, 223, 230, 233, 237, 237, 263, 272, 282, 282, 302, 328, 328, 357, 425, 440, 458, 458, 500, 500, 511], "q = (1/2, 1/2, 0)": [-27, 19, 51, 80, 81, 89, 89, 95, 95, 96, 120, 143, 166, 169, 169, 184, 206, 208, 212, 227, 239, 240, 266, 281, 300, 309, 341, 350, 382, 435, 448, 461, 480, 492, 505, 506]}, "dispersion_cm-1": {"(ζ, 0, 0)": {"ζ = 0": [-73, 0, 0, 0, 64, 64, 86, 91, 109, 143, 143, 155, 168, 168, 189, 189, 190, 199, 220, 220, 254, 267, 267, 277, 293, 309, 325, 325, 355, 427, 438, 457, 457, 500, 500, 514], "ζ = 1/4*": [-79, 27, 61, 67, 74, 81, 88, 97, 108, 134, 138, 157, 158, 171, 176, 182, 191, 207, 221, 237, 249, 258, 263, 279, 296, 303, 308, 321, 367, 431, 447, 454, 460, 497, 501, 526], "ζ = 1/2*": [-66, 40, 45, 71, 83, 85, 99, 107, 112, 129, 138, 151, 157, 174, 191, 197, 198, 206, 212, 236, 248, 257, 267, 275, 287, 288, 307, 317, 380, 435, 447, 457, 461, 497, 501, 537], "ζ = 1": [-48, -48, 21, 49, 49, 70, 70, 86, 89, 128, 154, 165, 165, 181, 189, 189, 223, 230, 233, 237, 237, 263, 272, 282, 282, 302, 328, 328, 357, 425, 440, 458, 458, 500, 500, 511]}, "(ζ, ζ, 0)": {"ζ = 0": [-73, 0, 0, 0, 64, 64, 86, 91, 109, 143, 143, 155, 168, 168, 189, 189, 190, 199, 220, 220, 254, 267, 267, 277, 293, 309, 325, 325, 355, 427, 438, 457, 457, 500, 500, 514], "ζ = 1/8*": [-77, 18, 35, 63, 67, 77, 85, 92, 108, 138, 146, 152, 159, 172, 175, 184, 193, 210, 220, 227, 254, 257, 268, 281, 295, 304, 311, 329, 362, 430, 443, 456, 459, 498, 501, 520], "ζ = 1/4*": [-69, 38, 47, 60, 69, 87, 96, 108, 116, 126, 133, 148, 156, 171, 179, 186, 192, 201, 216, 233, 244, 261, 270, 278, 283, 299, 314, 338, 372, 437, 449, 453, 461, 495, 503, 525], "ζ = 1/2": [-27, 19, 51, 80, 81, 89, 89, 95, 95, 96, 120, 143, 166, 169, 169, 184, 206, 208, 212, 227, 239, 240, 266, 281, 300, 309, 341, 350, 382, 435, 448, 461, 480, 492, 505, 506]}, "(0, 0, ζ)": {"ζ = 0": [-73, 0, 0, 0, 64, 64, 86, 91, 109, 143, 143, 155, 168, 168, 189, 189, 190, 199, 220, 220, 254, 267, 267, 277, 293, 309, 325, 325, 355, 427, 438, 457, 457, 500, 500, 514], "ζ = 1/2*": [-33, 22, 22, 48, 48, 56, 90, 102, 102, 123, 140, 160, 169, 169, 186, 186, 192, 208, 233, 233, 250, 274, 275, 275, 283, 307, 327, 327, 356, 426, 439, 458, 458, 500, 500, 513], "ζ = 1": [-48, -48, 21, 49, 49, 70, 70, 86, 89, 128, 154, 165, 165, 181, 189, 189, 223, 230, 233, 237, 237, 263, 272, 282, 282, 302, 328, 328, 357, 425, 440, 458, 458, 500, 500, 511]}}, "density_of_states": {"bin_width_cm-1": 40, "percent_of_modes": [2, 8, 12, 10, 10, 10, 10, 8, 4, 3, 2, 9, 6, 2], "percent_imaginary": 3.0}, "mean_frequency_cm-1": null, "zero_point_energy_meV_per_atom": null, "vibrational_entropy_J_per_K_mol_atoms": null, "isochoric_heat_capacity_J_per_K_mol_atoms": null}, "ground_state": {"method": "r²SCAN", "program": "our DFT code", "energy_above_hull_meV_per_atom": 106, "magnetic_order": "ferrimagnetic"}, "notes_on_the_results": {"notes": ["With so small a gap the electrons are smeared by 0.15 eV, as a metal's are, which can put some of them across it.", "The band gap in r²SCAN is too small for Born charges, so the LO–TO splitting is left out near Γ, and the top of each band of modes may be too low. So may the highest frequency, and any gap between the bands may be too wide or not be real.", "There are imaginary modes at 4 of the 4 wavevectors that were calculated. The lowest calculated mode is 73i cm⁻¹ at Γ. It has 57% of its kinetic energy on Ag and 32% on F, and moves the atoms mostly along c. Ag moves furthest. So the crystal would distort at 0 K, unless zero-point motion prevents it. Heat can make such a structure stable, which harmonic phonons can't show.", "The sums over the modes don't count as values, since they need every mode to be real. With every imaginary mode, which is 3.0% of all, taken as a real one of the same size, the sums over the zone give a mean frequency of 239 cm⁻¹, a zero-point energy of 44.5 meV per atom, and at 298 K an entropy of 28.7 and a heat capacity of 21.8 J/(K·mol of atoms). The lowest gap in the spectrum runs from 382 to 425 cm⁻¹.", "The dispersion's lines are in the reciprocal axes of the conventional cell, and run from Γ up to the wave that doubles the primitive cell. A point with * is interpolated, which is least sure for the lowest branches, and can make a real mode imaginary. A mode with * that lies below the lowest calculated one may be the interpolation's own error. Without the LO–TO splitting, its longitudinal modes may be too low at ζ = 0, and any interpolated point is less sure.", "The remaining notes are on the crystal's structure and ground state.", "Without a U, the gap in r²SCAN of a compound with moments on an open d shell can be several times too narrow."]}, "run_times": {"this_property": ["Our DFT code, r²SCAN single point, 85 runs (spin-polarised): from 33 s (12 atoms, 8×8×8 k-mesh) to 4.4 min (24 atoms, 256 k-points) on 16 vCPUs (Intel Xeon), summing to 3.5 h.", "phonopy, phonon spectrum and thermal properties from given force constants (12 atoms): 4 s on 4 vCPUs (Intel Xeon).", "phonopy, phonon density of states from given force constants (12 atoms): 2 s on 4 vCPUs (Intel Xeon).", "phonopy, phonon dispersion from given force constants (12 atoms): 2 s on 4 vCPUs (Intel Xeon).", "Together these used 56 vCPU-hours."]}}